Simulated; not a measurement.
{"formula": "Ra4LuMn3O12", "space_group": "R-3m", "property": "plasma frequency and Fermi velocity", "method": {"name": "r²SCAN+U (U = 1.7 eV on Mn)", "program": "The DFT code and BoltzTraP2 26.3.1", "known_error": "In our tests on 28 metals, its plasma frequencies missed the measured ones by 13% in the median and were mostly too high, most of all in the magnets Fe and FeSn, at 1.7 and 2.6 times the measured."}, "notes": ["BoltzTraP2 interpolated the bands from 213 irreducible k-points. The sums over the Fermi surface are at 300 K, without spin–orbit coupling. The plasma frequency is Drude's, unscreened. All electrons are taken to have one mean free path λ, which isn't calculated. Correlations that make electrons heavier are left out.", "These figures depend on the U, and this method can leave a real Mott insulator metallic.", "These are the figures of the magnetic order that is given, and can change much with that order.", "The remaining notes are on the crystal's structure and ground state.", "Nearly all the compounds of Ra from which the hull is built are copies of like elements' compounds, so a missing competing phase is likelier than usual.", "r²SCAN+U can choose the wrong magnetic order, or give one to a crystal that really has none."], "caution": "The crystal's structure or ground state is in some doubt; see the notes after the results.", "structure": {"cell": {"a": 5.883, "c": 28.521}, "sites": [["Ra", "6c", 0, 0, 0.1297], ["Ra", "6c", 0, 0, 0.2852], ["Lu", "3a", 0, 0, 0], ["Mn", "3b", 0, 0, 0.5], ["Mn", "6c", 0, 0, 0.4101], ["O", "18h", 0.1427, 0.8573, 0.4573], ["O", "18h", 0.1563, 0.8437, 0.6232]], "relaxed_in": "r²SCAN+U (U = 1.7 eV on Mn)", "starting_structure": "a guess, made by putting other elements into another crystal's structure, with its cell estimated from like compounds, by learned potentials and a fit to DFT's volumes"}, "values": {"plasma_frequency_eV": 0.86, "rms_fermi_velocity_1e5_m_per_s": 0.89, "resistivity_times_mean_free_path_1e-16_ohm_m2": 64.8, "lowest_plasma_frequency_eV": 0.68, "highest_plasma_frequency_eV": 0.94, "resistivity_times_mean_free_path_along_best_axis_1e-16_ohm_m2": 56.0, "resistivity_times_mean_free_path_along_worst_axis_1e-16_ohm_m2": 94.2, "spin_polarisation_of_current_percent": 98}, "ground_state": {"method": "r²SCAN+U", "program": "dft", "energy_above_hull_meV_per_atom": 1, "magnetic_order": "ferromagnetic", "kind_of_order_is_decided_in_this_method": false}, "notes_on_the_results": {"notes": ["The plasma frequency is 0.94 eV in the ab plane and 0.68 along c, with a root mean square of 0.86.", "The resistivity times λ is 56.0 × 10⁻¹⁶ Ω m² in the ab plane and 94.2 along c, with a harmonic mean of 64.8.", "The mean plasma frequency is 0.86 eV for the majority spin and 0.09 eV for the minority spin, which add in squares. In these sums the two spins have 0.50 and 0.01 states per eV and atom, with root-mean-square velocities of 0.89 and 0.59 × 10⁵ m/s. With one relaxation time, the current's spin polarisation is 98%, in favour of the majority spin.", "The remaining notes are on the crystal's structure and ground state.", "The magnetic order is undecided, since the lowest states are too close to rank with confidence.", "The ground state's Fermi level lies about 0.2 eV below a gap of about 2.4 eV, with 1 hole between them for every 20 atoms. A functional without exact exchange, or a high symmetry, can spread out a carrier that the real crystal traps.", "The crystal comes out as a metal with its U, which suits insulators: a U favours moments, and an order of charges or orbitals that would open a gap can be missed."]}, "run_times": {"this_property": ["r²SCAN+U single point with band energies, 5 runs (20 atoms, 392 k-points, spin-polarised): from 38 s (bands at 98 k-points) to 4.8 min (bands at 320 k-points) on 16 vCPUs, summing to 14 min.", "BoltzTraP2, band interpolation and Boltzmann transport, 3 runs (20 atoms, 20 bands): from 5 s (35 irreducible k-points) to 6 s (213 irreducible k-points) on 4 vCPUs (AMD EPYC), summing to 16 s.", "Together these used 3.7 vCPU-hours."]}}